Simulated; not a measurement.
{"formula": "VPd8Cu2", "space_group": "C2/m", "property": "orbital make-up of the electronic states", "method": {"name": "r²SCAN, with Löwdin's projections of the states", "program": "our DFT code", "known_error": "In our tests on 61 crystals, our DFT code and VASP agreed within 0.05 eV on a centre and 1 point on a share nine times in ten, but another choice of orbitals often changes a share by 10 to 60% of itself, and typically moves a centre by 0.1 eV, or by 0.3 for an early metal's d and 0.7 for a metal's p."}, "notes": ["Our DFT code projects the states on free atoms' orbitals, made orthogonal by Löwdin's method, and our own script averages over energy, so counts and shares are approximate.", "A shell's centre is the mean energy of the middle 80% of its filled states, over all its element's atoms, and its marks are the means around their 10% and 90% points. Its count includes its share of the bonds, so a formally empty shell has one too.", "Energies are from the Fermi level, and states are counted down to −12 eV, or −17 for V 3d. A shell may have gaps between its marks, so its centre is a mean and needn't be a level. Weight in a distant band can pull a mark far out, and the centre too.", "Densities of states are of both spins, and are converged to about 5%, except beside narrow peaks and in dips. Those at the Fermi level are averaged over about 0.1 eV, so beside a steep edge they take in its tail.", "The rest of the states lies in shells that aren't named, such as most elements' outer s, or in no orbital, as between the atoms. Most metals' empty p shells aren't projected on, so their neighbours' counts and shares take in part of that weight.", "The remaining notes are on the crystal's structure and ground state.", "r²SCAN can give a metal moments that are too large, or that the real one lacks, and can choose the wrong order."], "values": {"filled_shells": {"V 3d": {"electrons_per_atom": 3.6, "centre_eV": -2.17, "lower_mark_eV": -4.7, "upper_mark_eV": -0.2}, "Pd 4d": {"electrons_per_atom": 9.3, "centre_eV": -2.82, "lower_mark_eV": -4.8, "upper_mark_eV": -0.7}, "Cu 3d": {"electrons_per_atom": 9.8, "centre_eV": -2.13, "lower_mark_eV": -3.8, "upper_mark_eV": -0.9}}, "states_at_the_fermi_level_per_eV_per_atom": 0.8, "mean_states_per_eV_per_atom_in_ranges_from_the_fermi_level": {"−1.5 to 0 eV": 1.54, "−0.3 to 0 eV": 1.09, "0 to 0.3 eV": 0.62, "0 to 1.5 eV": 0.57}, "shares_at_the_fermi_level_percent": {"Pd 4d": 62, "V 3d": 22, "Cu 3d": 5, "the rest": 11}, "states_at_the_fermi_level_per_eV_per_atom_of_its_element": {"V 3d": 1.95, "Pd 4d": 0.68, "Cu 3d": 0.23}}, "structure": {"cell": {"a": 13.706, "b": 3.904, "c": 6.077, "beta": 106.12}, "sites": [["V", "2a", 0, 0, 0], ["Pd", "4i", 0.0956, 0, 0.4532], ["Pd", "4i", 0.1807, 0, 0.9153], ["Pd", "4i", 0.3616, 0, 0.8128], ["Pd", "4i", 0.455, 0, 0.2686], ["Cu", "4i", 0.2738, 0, 0.3644]], "relaxed_in": "r²SCAN", "starting_structure": "a calculated one from the Alexandria database"}, "ground_state": {"method": "r²SCAN", "program": "our DFT code", "energy_above_hull_meV_per_atom": 20, "magnetic_order": "ferromagnetic"}, "notes_on_the_results": {"notes": ["Within 1.5 eV of the Fermi level the density of states, per eV and atom and averaged over about 0.1 eV, is highest (2.14) at the lower end of that range. Within 1.5 eV of the Fermi level it is lowest (0.45) at +0.95 eV."]}, "run_times": {"this_property": ["Our DFT code, r²SCAN single point with density of states (11 atoms, 600 k-points, 3,564-point k-mesh for the density of states, spin-polarised): 3.7 min on 16 vCPUs (AMD EPYC)."]}}